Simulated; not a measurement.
{"formula": "BaFe12O19", "space_group": "P6_3/mmc", "property": "the electronic and static permittivities, Born charges and optical vibrations at Γ", "method": {"name": "the dielectric response, starting from the crystal as relaxed in r²SCAN+D4", "program": "our DFT code", "run_in": "r²SCAN+D4, with PBEsol+U's ε∞", "by_quantity": ["birefringence: PBEsol+U, on the structure from r²SCAN+D4, of the electrons alone, at long wavelengths; in size", "electronic permittivity: PBEsol+U, on the structure from r²SCAN+D4", "refractive index: PBEsol+U, on the structure from r²SCAN+D4, of the electrons alone, at long wavelengths"], "in_general": "Perturbation theory gives the electronic permittivity and, except in most magnets, the Born charges. Where it can't take the ground state's functional, another stands in. Harmonic vibrations give the ions' part. Against measurements, r²SCAN's electronic permittivity was typically 5% off (HSE06's 2%), at worst 31% high or 66% low, and the top frequency 3%. Across 120 crystals, r²SCAN's static permittivity was typically 4% off below 20, and 21% above. Our DFT code gives the electrons' response and force constants. A repeat uses VASP. Our own scripts take slopes where runs give only forces or Berry phases, impose symmetry and sum rules, find the modes, and apply Gonze and Lee's formulas."}, "caution": "Some of these results are doubtful; see the notes after them.", "structure": {"cell": {"a": 5.862, "c": 23.091}, "sites": [["Ba", "2c", "1/3", "2/3", 0.25], ["Fe", "2a", 0, 0, 0], ["Fe", "2b", 0, 0, 0.25], ["Fe", "4f", "1/3", "2/3", 0.5268], ["Fe", "4f", "1/3", "2/3", 0.6903], ["Fe", "12k", 0.1689, 0.3378, 0.1082], ["O", "4e", 0, 0, 0.1512], ["O", "4f", "1/3", "2/3", 0.0549], ["O", "6h", 0.818, 0.636, 0.25], ["O", "12k", 0.1575, 0.315, 0.5519], ["O", "12k", 0.4988, -0.0024, 0.1497]], "relaxed_in": "r²SCAN+D4", "starting_structure": "a measured one from the Crystallography Open Database"}, "values": {"electronic_permittivity": "7.8 (in PBEsol+U, on the structure from r²SCAN+D4)", "static_permittivity": null, "refractive_index": "2.792 (in PBEsol+U, on the structure from r²SCAN+D4)", "birefringence": "0.175 (in PBEsol+U, on the structure from r²SCAN+D4)", "lowest_optical_vibration_at_Γ_in_cm⁻¹": "-39 (in r²SCAN+D4)", "highest_vibration_at_Γ_without_the_longitudinal_shift_in_cm⁻¹": "692 (in r²SCAN+D4)", "highest_vibration_at_Γ_with_the_longitudinal_shift_in_cm⁻¹": 692}, "notes_on_the_results": {"notes": ["Our DFT code calculated the vibrations at Γ and the Born charges in r²SCAN+D4, from the forces and the Berry phases with atoms moved, for the relaxed crystal, in its magnetic order. Perturbation theory here doesn't take that functional with spin, so the electronic permittivity is PBEsol+U's, on the same structure. HSE06 gave no electronic permittivity. One of its runs stopped before its end. So PBEsol stood in, with a U of 3.5 eV on Fe. In our tests PBEsol+U's value was 8 to 34% above HSE06's in seven magnets, so it doesn't compare well with another crystal's in HSE06.", "Electronic permittivity ε∞, with the ions held: 8.12 in the plane of a and b and 7.15 along c, with a mean of 7.80. Well below the gap and above the vibrations, the mean gives a refractive index of 2.792, and the birefringence is 0.175, with the lower index for a field along c.", "Born charges in e, as means over directions, with their range over an element's sites: Ba +2.86, Fe +3.19 to +4.81, O −2.90 to −2.29.", "The static permittivity is too unsure to count as a result. A polar vibration, at 39i cm⁻¹, is too near zero to tell whether the crystal would distort, since for such a vibration a real frequency under 59 cm⁻¹ can't be told from an imaginary one. From the electrons and the real vibrations alone, the static permittivity would be 23.5 in the plane of a and b and 21.9 along c, with a mean of 23.0.", "Optical vibrations at Γ, without the longitudinal shift, run from 39i to 692 cm⁻¹, and number 189. The lowest one's kinetic energy is 91% Fe, and the highest one's 99% O. With the field that a long polar wave brings, the polar vibrations reach 673 cm⁻¹ at most, so the highest frequency is still the 692 of one that isn't polar.", "By site, the lowest vibration's kinetic energy is 89% Fe2.", "For comparison, the crystal was relaxed again and calculated wholly in PBEsol, with a U of 3.5 eV on Fe, without dispersion forces. Its volume there is 1.1% larger. That gives a mean electronic permittivity of 7.77 and a static one of 38.4, with the lowest vibration at 31 cm⁻¹."], "on_the_method": {"caveats": ["The static permittivity is too unsure to count as a result. A polar vibration, at 39i cm⁻¹, is too near zero to tell whether the crystal would distort, since for such a vibration a real frequency under 59 cm⁻¹ can't be told from an imaginary one.", "Our DFT code calculated the vibrations at Γ and the Born charges in r²SCAN+D4, from the forces and the Berry phases with atoms moved, for the relaxed crystal, in its magnetic order. Perturbation theory here doesn't take that functional with spin, so the electronic permittivity is PBEsol+U's, on the same structure. HSE06 gave no electronic permittivity. One of its runs stopped before its end. So PBEsol stood in, with a U of 3.5 eV on Fe. In our tests PBEsol+U's value was 8 to 34% above HSE06's in seven magnets, so it doesn't compare well with another crystal's in HSE06."]}}, "run_times": {"this_calculation": ["Our DFT code, r²SCAN+D4 finite-difference Γ-point phonons with their ground state (64 atoms, 54 k-points, spin-polarised): 71 min on 16 vCPUs (AMD EPYC).", "Our DFT code, r²SCAN+D4 single point with Berry-phase polarisation, 29 runs (64 atoms, 98 k-points, spin-polarised): 5.0 to 36 min each on 32 vCPUs, summing to 8.2 h.", "Our DFT code, HSE06 single point (64 atoms, 16 k-points, spin-polarised): 4.9 min on 16 vCPUs (Intel Xeon).", "Our DFT code, HSE06 DFPT permittivity and Born charges with their ground state, unfinished (64 atoms, 16 k-points, spin-polarised): 15 h on 32 vCPUs (Intel Xeon).", "Our DFT code, PBEsol+U single point (64 atoms, 16 k-points, spin-polarised): 40 s on 4 vCPUs (AMD EPYC).", "Our DFT code, PBEsol+U single point, 2 runs (64 atoms, 98 k-points, spin-polarised): 51 to 62 s each on 16 vCPUs (Intel Xeon).", "Our DFT code, PBEsol+U single point with band energies, 6 runs (64 atoms, 98 k-points, spin-polarised): from 36 s (bands at 3 k-points) to 2.4 min (bands at 28 k-points) on 16 vCPUs (AMD EPYC), summing to 8.0 min.", "Our DFT code, PBEsol+U DFPT permittivity and Born charges with their ground state (64 atoms, 50 k-points, 72-point k-mesh for the field's response in a reduced basis, spin-polarised): 22 min on 32 vCPUs (AMD EPYC).", "Our DFT code, PBEsol+U relaxation (64 atoms, 16 k-points, spin-polarised, 5 steps): 17 s on 16 vCPUs (AMD EPYC).", "Our DFT code, PBEsol+U DFPT Γ-point phonons, permittivity and Born charges with their ground state (64 atoms, 50 k-points, 72-point k-mesh for the field's response in a reduced basis, spin-polarised): 2.5 h on 32 vCPUs (AMD EPYC).", "Together these used 857 vCPU-hours."]}}